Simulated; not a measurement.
{"formula": "EuO", "space_group": "Fm-3m", "property": "relaxed structure and ground state", "method": {"name": "r²SCAN+D4", "program": "dft", "in_general": "The crystal is relaxed with density functional theory in a plane-wave PAW code, using r²SCAN+D4, with spin. That is r²SCAN, a meta-GGA functional, with the D4 correction for dispersion forces. DFT starts from a learned potential's guess (PET-MAD or PET-OMat) where that lies near the starting structure, and from the starting structure too where the guess goes far. A few collinear magnetic orders are tried wherever a moment survives, and the relaxation keeps the starting symmetry unless such an order lowers it. All this is at 0 K, for perfectly ordered crystals, without zero-point energy, spin–orbit coupling or a Hubbard U. D4 adds an attraction between pairs of atoms, whose strength goes by their elements, their numbers of neighbours and their estimated charges, and a term for triples. For many elements the pairs' strength can change abruptly with the number of neighbours, which put steps of up to 40 meV per atom in the energies of their measured crystals as we scaled the cells. Such steps turned up with Be, Na, Mg, K, Ca, Cr, Mn, Fe, Co, Ni, Rb, Sr, Tc, Ru, Pd, In, Sn, Cs, Ba, Eu, Re, Os, Tl and Pb, though seldom with some of them. Smaller ones, of up to about 7 meV per atom, also turned up with some of the other elements, most often Mo and W.", "caveats": ["r²SCAN can make the volume of a compound of divalent Eu 5% too small. It also binds trivalent Eu too weakly, by about 0.6 eV for each Eu atom beyond its usual error, in our test against measurement.", "The ground state's runs didn't search the filling of the open d or f shell, so a state of lower energy, perhaps with a gap, may have been missed."]}, "notes": ["r²SCAN can make the volume of a compound of divalent Eu 5% too small. It also binds trivalent Eu too weakly, by about 0.6 eV for each Eu atom beyond its usual error, in our test against measurement.", "The dispersion term of r²SCAN+D4 can change abruptly with an atom's number of neighbours. As we scaled measured crystals' cells, this put steps of up to 4 meV per atom in the energies of some with Eu. We didn't check this crystal or its elements' references for such a step. One could make its cell and energy wrong."], "values": {"volume_Å3_per_atom": 15.94, "density_g_per_cm3": 8.75, "formation_energy_eV_per_atom": -3.089, "band_gap_eV": 0.0, "magnetic_order": "ferromagnetic", "net_spin_moment_μB_per_formula_unit": 6.98, "largest_atomic_spin_moment_μB": 6.65}, "structure": {"cell": {"a": 5.034}, "sites": [["Eu", "4a", 0, 0, 0], ["O", "4b", 0.5, 0.5, 0.5]], "relaxed_in": "r²SCAN+D4", "starting_structure": "a measured one from the Crystallography Open Database", "before_relaxation": {"space_group": "Fm-3m", "cell": {"a": 5.144}, "sites": [["Eu", "4a", 0, 0, 0], ["O", "4b", 0.5, 0.5, 0.5]]}}, "measured": ["Measured at an unlisted temperature: a = 5.144 Å (Wyckoff, Crystal Structures, volume 1, 1963; COD 9008633). The relaxed volume is 6.3% smaller."], "notes_on_the_results": {"notes": ["Relaxed EuO: space group Fm-3m, 2 atoms in the primitive cell, 15.94 Å³ per atom, 8.75 g/cm³", "Neighbours: Eu has 6 O at 2.52 Å [EuO₆ octahedron]. O has 6 Eu at 2.52 Å. The shortest Eu–Eu distance is 3.56 Å.", "Formation energy: −3.089 eV per atom, from distorted bcc Eu (space group Cmme, antiferromagnetic in r²SCAN+D4) and O₂ molecules.", "Magnetism: ferromagnetic, with a net moment of 6.98 μB per formula unit (μ₀M = 2.550 T). The pairs that O bridges at over 140° are Eu–O–Eu at 5.03 Å (180°). The moments within atomic spheres, whose radii are about 0.4 of each atom's shortest bond and so grow with it, are Eu 6.65, O −0.09 μB.", "This is the lowest state found from six collinear starts. On the structure relaxed from parallel spins, rougher runs with fewer k-points give the states these energies in meV per Eu, by the share of Eu–Eu pairs that are opposed: parallel, 0; 1/4 at 3.56 Å and half at 5.03 Å, +17.5; 1/3 at 3.56 Å and 1/3 at 5.03 Å, +23; 2/3 at 3.56 Å and none at 5.03 Å, +44; half at 3.56 Å and all at 5.03 Å, +52. With each relaxed and with the full k-points, the best other state of short period lies 43 meV per Eu higher. An order that turns over less often, as with two layers up and two down, or unevenly, as with one spin in four, lies closer to parallel spins, at +16.3 meV per Eu with the full k-points, but isn't counted as the best other state. The list leaves out further states, from +55 up.", "Band gap (r²SCAN+D4): none, as the valence and conduction bands overlap, by at least 0.32 eV. The density of states at the Fermi level, averaged over about 0.1 eV, is 0.48 per eV per atom. Its spin polarisation is 84%, in favour of the majority spin. It isn't a half-metal: the minority spin has a gap of 3.80 eV, but the Fermi level lies 0.27 eV above it. But r²SCAN puts europium's filled 4f states too high, which often closes a gap, and makes what is said of the two spins unreliable. The electrons here nearly fill whole bands, so the real crystal may well be a semiconductor."], "on_the_method": {"caveats": ["The density of states at the Fermi level, averaged over about 0.1 eV, is 0.48 per eV per atom. Its spin polarisation is 84%, in favour of the majority spin. It isn't a half-metal: the minority spin has a gap of 3.80 eV, but the Fermi level lies 0.27 eV above it. But r²SCAN puts europium's filled 4f states too high, which often closes a gap, and makes what is said of the two spins unreliable."]}}, "run_times": {"this_calculation": ["r²SCAN+D4 single point, 7 runs (spin-polarised): from 5 s (2 atoms, 7×7×7 k-mesh) to 36 s (8 atoms, 128 k-points, light settings) on 4 vCPUs (Intel Xeon), summing to 85 s.", "r²SCAN+D4 single point (8 atoms, 2,000 k-points, spin-polarised): 49 s on 16 vCPUs (Intel Xeon).", "r²SCAN+D4 relaxation, 4 runs (spin-polarised): from 27 s (2 atoms, 20×20×20 k-mesh, 2 steps) to 65 s (2 atoms, 14×14×14 k-mesh, 4 steps) on 4 vCPUs (Intel Xeon), summing to 2.9 min.", "r²SCAN+D4 relaxation, 2 runs (spin-polarised): 31 s (4 atoms, 3,380 k-points, 3 steps) and 57 s (8 atoms, 432 k-points, 5 steps) on 16 vCPUs (Intel Xeon).", "r²SCAN+D4 single point with band energies, 2 runs (2 atoms, 20×20×20 k-mesh, spin-polarised): 12 s (bands at 3 k-points) and 48 s (bands at 199 k-points) on 4 vCPUs (Intel Xeon).", "Together these used 58 vCPU-minutes."]}}